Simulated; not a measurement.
{"formula": "Ca2La3", "space_group": "R-3m", "property": "optical response and colour of a metal", "method": {"name": "r²SCAN", "program": "dft", "known_error": "In our tests on 21 metals, its reflectance near 633 nm missed the measured one by 4 percentage points in the median, but by 19 to 28 in copper, TiN and AuAl₂, and in an earlier test by 38 in VN."}, "notes": ["The spectrum is that of independent particles, without local fields or spin–orbit coupling. The free electrons' damping isn't calculated, but taken as 0.1 eV. The transitions between bands are smeared by 0.1 eV, and their lifetimes, which would smooth peaks and dips, are left out.", "A reflectance is a flat surface's at normal incidence, and the colour is that of its mirror reflection in daylight. They and ε are means over polarisations. The film is free-standing and has that mean ε, and the sunlight is AM1.5G. The sphere is far smaller than the wavelength, and a value for a range is a mean over photon energy.", "These are the figures of the magnetic order that is given, and can change much with that order. The plasma energy and colour can be far off if the moments are false. r²SCAN misplaces the f levels of La, so the transitions from or to them are unreliable.", "The lowest plasmon is taken as the first energy at which ε₁ rises through zero with an ε₂ under 2, or under 5 if that zero is sharp. The strongest peak of energy loss can lie far higher. Over 8 eV ε₁ often grazes zero, so the plasmon can be many eV wide, and another zero could have counted. Its energy hasn't been tested against measurement.", "The remaining notes are on the crystal's structure and ground state.", "r²SCAN can give a metal moments that are too large, or that the real one lacks, and can choose the wrong order."], "caution": "The crystal's structure or ground state is in some doubt; see the notes after the results.", "structure": {"cell": {"a": 3.822, "c": 47.728}, "sites": [["Ca", "6c", 0, 0, 0.2015], ["La", "3a", 0, 0, 0], ["La", "6c", 0, 0, 0.3975]], "relaxed_in": "r²SCAN", "starting_structure": "a calculated one from the Alexandria database"}, "values": {"unscreened_plasma_energy_of_free_electrons_eV": 2.5, "polarisation_of_plasmon_and_onset": "none, as they are those of the mean ε", "lowest_plasmon_eV": 9.18, "interband_onset_eV": null, "reflectance_percent": {"450 nm": 65, "550 nm": 65, "633 nm": 67, "650 nm": 67}, "permittivity_at_633_nm": {"ε1": -11, "ε2": 16}, "interband_ε2": {"0.5 eV": 73, "0.75 eV": 48, "1 eV": 41, "1.25 eV": 36, "1.5 eV": 25, "2 eV": 15, "3 eV": 5.4, "5 eV": 2.3}, "plasmonic_quality_−ε1/ε2_at_633_nm": 0.7, "colour_CIELAB": {"L*": 85, "a*": 1, "b*": 1, "C*": 1}, "sunlight_absorbed_by_an_opaque_piece_percent": 34, "daylight_through_a_10_nm_film_percent": 31, "width_of_hyperbolic_range_eV": 0.0, "absorption_of_a_small_sphere_in_water_um2_per_um3": {"400 to 700 nm": 24, "700 to 1350 nm": 4.6}, "mean_interband_ε2_from_800_to_2500_nm": 42}, "ground_state": {"method": "r²SCAN", "program": "dft", "energy_above_hull_meV_per_atom": 19, "magnetic_order": "ferromagnetic", "kind_of_order_is_decided_in_this_method": false}, "notes_on_the_results": {"notes": ["The free electrons' plasma energy is 2.50 eV (2.5 across c and 2.6 along c). With the transitions between bands, the lowest plasmon lies at 9.18 eV, where the mean ε₁ rises through zero and ε₂, with the free electrons' part, is 0.50.", "Up to 8 eV, the mean ε₂ of the transitions between bands has a local peak of 2.5 at 6.5 eV. It is already over 1 at 0.3 eV, the lowest energy that is looked at, so no onset is given. A clear window, in which it stays under 1 just above the plasmon, is looked for only where the plasmon lies under 5 eV.", "Between 0.5 and 5 eV, a small sphere of it in water absorbs with its most prominent peak at 4.68 eV, where its cross-section for each volume is 153 μm² per μm³ and ε is −2.4 + 2.6i for the polarisation that absorbs most. The sphere's plasmon needs ε₁ near −3.5 and a small ε₂.", "From 0.3 eV, the lowest energy that is looked at, to 0.54 eV, ε₁ is negative for one polarisation and positive for another, and that is the widest of several such stretches. But to count as hyperbolic it has to be larger in size than ε₂ in both, and no such range is 0.05 eV wide. Within that stretch it comes nearest at 0.36 eV, where ε is −44 + 113i across c and 26 + 106i along c.", "The remaining notes are on the crystal's structure and ground state.", "The magnetic order is undecided, since the lowest states are too close to rank with confidence.", "The magnetic order is in doubt, since the runs that ranked the orders may have filled the orbitals differently."]}, "run_times": {"this_property": ["r²SCAN single point with independent-particle optics (5 atoms, 578 k-points, 289-point k-mesh for the optics, 127 bands, k·p interpolation between the k-points, spin-polarised): 2.9 min on 4 vCPUs (AMD EPYC)."]}}